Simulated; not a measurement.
{"material": "amorphous Al₅₄Si₄₆ oxide", "family": "silicate glasses and oxynitrides", "design": {"base": "Si", "second": "Al", "second_percent": 54, "third": null, "third_percent": 0, "fourth": null, "fourth_percent": 0, "nitrogen": 0}, "nominal_atomic_percent": {"Al": 19.78, "O": 63.37, "Si": 16.85}, "method": "One cell of this glass, which learned potentials quenched from the melt and DFT then relaxed. One cell's values scatter about the glass's. Springs kept the hot anions from pairing. So fast a quench leaves more disorder than a real glass has, and the composition may really crystallise or unmix. VASP then calculated the cells in r²SCAN+rVV10 at one k-point, without spin. A cell counts as relaxed if no force is over 0.15 eV/Å. A learned potential proposes how the ions follow a strain or a field, and directions in which it slides are pinned. That can leave one cell's modulus a fifth too high. The moduli are Voigt's averages, an upper bound. Neighbours are counted within 1.32 times the cation's usual distance to its three nearest anions, and their means are over the cations. The mean bond length averages each kind of bond's median. The formation energy is from the elements' crystals and molecules, whose runs had their own cutoff and k-meshes, with no correction. The electrons' responses are plain r²SCAN's. The spectrum is of independent electrons on a finer mesh, with the empty bands raised by HSE06's shift. Tauc's line is fitted where α is 30,000 to 200,000 per cm, and no gap is given where it ends well below the cells' lowest transitions. The index is at 633 nm, from ε∞ in a finite field, with that spectrum's dispersion.", "check_against_measurements": {"summary": "Against measurements on dense films and bulk glasses of oxides and oxynitrides, this method's mean error, and its root-mean-square error in a change, were: density 1% low and 5% (45 cases); Young's modulus 18% low and 21% (29 cases); index 1% high and 3% (34 cases); dielectric constant κ 3% low and 37% (76 cases); Tauc gap 13% low and 23% (31 cases, and 1 with no value). Over amorphous materials of all sorts, they were 1% high and 2% for 50 bond lengths, and 1% high and 13% for 53 coordination numbers. No formation energy or thermal conductivity was compared.", "properties": {"density": {"bar": "met", "least_change_taken_as_resolved": "12%"}, "Young's modulus": {"bar": "missed, with an error in a change of 21% (23% among films), against a bar of 11% and 64% for predicting no change", "least_change_taken_as_resolved": "26%"}, "refractive index": {"bar": "missed, with an error in a change of 4.1% among films, against a bar of 3.5% and 19% for predicting no change", "least_change_taken_as_resolved": "7%"}, "dielectric constant κ": {"bar": "missed, with an error in a change of 37% (45% among films), against a bar of 15% and 90% for predicting no change", "least_change_taken_as_resolved": "57%"}, "Tauc gap": {"bar": "missed, with an error in a change of 23%, against a bar of 9% and 39% for predicting no change", "least_change_taken_as_resolved": "26%"}, "mean bond length": {"bar": "missed, with an error in a change of 2.7% among films, against a bar of 2% and 22% for predicting no change", "least_change_taken_as_resolved": "4%"}, "mean coordination number": {"bar": "missed, with an error in a change of 13% (15% among films), against a bar of 10% and 69% for predicting no change", "least_change_taken_as_resolved": "17%"}}}, "atoms_in_the_cell": {"Al": 20, "O": 64, "Si": 17}, "density_g_per_cm3": 2.711, "youngs_modulus_gpa": 107.722, "mean_coordination": 4.189, "mean_bond_length_angstrom": 1.722, "formation_energy_ev_per_atom": -3.068, "static_dielectric_constant": 5.683, "refractive_index": 1.579, "tauc_gap_ev": 6.393, "bulk_modulus_gpa": 70.654, "shear_modulus_gpa": 43.231, "electronic_dielectric_constant": 2.462, "hse06_gap_between_levels_at_gamma_ev": 5.631, "failures": [], "structure_from_the_learned_potential": {"cubic_cell_side_angstrom": 10.817, "positions_angstrom": {"Al": [[7.009, 0.024, 4.943], [8.793, 0.239, 2.203], [10.527, 5.046, 3.926], [10.383, 8.351, 3.726], [1.377, 4.144, 10.447], [6.943, 4.807, 4.246], [0.467, 4.043, 7.292], [10.488, 9.473, 0.817], [4.99, 6.775, 4.451], [1.888, 10.726, 4.887], [0.955, 8.28, 6.414], [1.699, 2.494, 3.688], [4.71, 3.801, 3.15], [8.327, 3.236, 8.688], [3.268, 3.039, 5.752], [2.771, 10.544, 1.562], [6.679, 2.434, 2.066], [9.948, 5.543, 9.829], [3.468, 9.87, 7.374], [0.036, 10.366, 7.623]], "O": [[0.767, 2.391, 10.632], [3.851, 6.048, 5.515], [0.715, 2.403, 7.95], [3.093, 7.492, 10.055], [1.977, 1.756, 2.07], [4.039, 0.119, 0.459], [4.901, 3.022, 1.548], [0.646, 3.804, 3.271], [6.738, 6.622, 4.964], [6.417, 0.188, 9.929], [5.635, 7.2, 9.485], [5.388, 5.402, 3.393], [3.052, 4.103, 10.722], [4.084, 0.063, 8.585], [2.281, 6.331, 1.476], [7.236, 0.869, 1.857], [9.992, 1.497, 1.818], [5.709, 4.509, 10.417], [6.838, 8.8, 0.373], [2.247, 1.687, 5.316], [9.953, 0.301, 6.401], [0.898, 8.942, 4.768], [8.608, 0.329, 4.092], [8.085, 7.298, 7.095], [9.874, 9.48, 2.492], [2.694, 8.817, 1.519], [8.178, 9.324, 8.877], [4.854, 3.043, 6.328], [0.148, 5.248, 0.541], [7.592, 3.724, 1.333], [3.714, 5.786, 8.164], [6.896, 1.299, 6.087], [6.316, 3.156, 3.643], [8.399, 4.619, 9.862], [3.264, 3.457, 3.992], [3.991, 8.267, 7.661], [8.752, 4.832, 4.201], [10.322, 8.649, 7.468], [0.422, 0.779, 4.149], [7.112, 9.213, 5.55], [0.206, 0.148, 9.207], [4.821, 7.21, 1.166], [7.309, 3.974, 5.879], [10.596, 4.805, 5.72], [0.182, 7.838, 0.638], [6.767, 2.899, 8.16], [7.253, 6.303, 0.651], [4.679, 2.185, 9.87], [9.181, 7.722, 4.767], [2.247, 4.25, 6.655], [1.009, 10.685, 0.871], [9.49, 2.545, 5.16], [9.462, 7.073, 9.338], [1.652, 9.856, 7.052], [9.275, 2.049, 9.452], [5.585, 0.004, 3.95], [1.605, 6.762, 6.775], [8.938, 10.263, 0.338], [9.331, 3.918, 7.405], [2.998, 10.536, 3.37], [0.043, 6.622, 2.984], [4.545, 8.334, 3.931], [3.588, 10.159, 5.633], [0.516, 4.778, 8.989]], "Si": [[7.196, 4.752, 0.206], [9.039, 3.987, 5.741], [4.328, 9.892, 4.172], [0.685, 6.558, 1.44], [3.256, 7.516, 0.858], [4.519, 3.459, 10.798], [6.118, 7.385, 0.213], [7.568, 9.93, 10.281], [8.944, 8.059, 8.217], [9.842, 0.998, 4.97], [4.8, 0.567, 9.93], [7.775, 7.773, 5.556], [4.138, 7.205, 8.839], [10.808, 1.738, 9.213], [0.63, 1.441, 1.239], [2.901, 5.797, 6.755], [6.381, 2.702, 6.623]]}}, "structure_relaxed_by_dft": {"cubic_cell_side_angstrom": 10.773, "positions_angstrom": {"Al": [[6.98, 0.036, 4.929], [8.756, 0.232, 2.178], [10.485, 5.019, 3.899], [10.337, 8.314, 3.705], [1.372, 4.132, 10.408], [6.907, 4.777, 4.212], [0.467, 4.047, 7.263], [10.45, 9.429, 0.796], [4.967, 6.746, 4.394], [1.87, 10.654, 4.867], [0.936, 8.226, 6.387], [1.668, 2.445, 3.681], [4.674, 3.756, 3.144], [8.289, 3.244, 8.667], [3.236, 2.993, 5.746], [2.75, 10.539, 1.548], [6.645, 2.398, 2.068], [9.919, 5.543, 9.809], [3.453, 9.815, 7.338], [0.031, 10.306, 7.594]], "O": [[0.756, 2.39, 10.576], [3.836, 6.023, 5.469], [0.701, 2.398, 7.901], [3.1, 7.441, 10.017], [1.981, 1.737, 2.047], [4.028, 0.14, 0.45], [4.882, 2.984, 1.543], [0.639, 3.77, 3.244], [6.706, 6.59, 4.918], [6.388, 0.217, 9.859], [5.654, 7.158, 9.461], [5.355, 5.358, 3.355], [3.041, 4.112, 10.696], [4.053, 0.083, 8.527], [2.298, 6.309, 1.51], [7.192, 0.835, 1.815], [9.936, 1.51, 1.806], [5.702, 4.509, 10.404], [6.816, 8.798, 0.384], [2.218, 1.643, 5.328], [9.916, 0.273, 6.357], [0.896, 8.906, 4.744], [8.562, 0.337, 4.062], [8.023, 7.252, 7.07], [9.831, 9.44, 2.471], [2.683, 8.807, 1.498], [8.128, 9.307, 8.821], [4.824, 3.021, 6.308], [0.156, 5.22, 0.559], [7.566, 3.703, 1.368], [3.736, 5.741, 8.125], [6.888, 1.294, 6.093], [6.278, 3.114, 3.645], [8.385, 4.601, 9.855], [3.233, 3.402, 3.988], [4.019, 8.229, 7.635], [8.713, 4.81, 4.169], [10.264, 8.596, 7.432], [0.422, 0.784, 4.104], [7.073, 9.18, 5.525], [0.2, 0.139, 9.172], [4.821, 7.192, 1.184], [7.269, 3.966, 5.855], [10.557, 4.804, 5.69], [0.198, 7.796, 0.625], [6.726, 2.919, 8.149], [7.255, 6.291, 0.696], [4.646, 2.205, 9.8], [9.148, 7.689, 4.759], [2.238, 4.223, 6.631], [0.996, 10.648, 0.853], [9.458, 2.538, 5.154], [9.388, 7.059, 9.329], [1.643, 9.79, 7.032], [9.217, 2.026, 9.404], [5.557, 0.041, 3.937], [1.605, 6.724, 6.767], [8.918, 10.234, 0.316], [9.289, 3.927, 7.383], [2.975, 10.502, 3.352], [0.048, 6.597, 2.984], [4.547, 8.309, 3.869], [3.57, 10.087, 5.601], [0.519, 4.777, 8.956]], "Si": [[7.188, 4.74, 0.242], [8.997, 3.985, 5.72], [4.31, 9.861, 4.138], [0.701, 6.528, 1.448], [3.257, 7.496, 0.867], [4.504, 3.458, 10.758], [6.121, 7.369, 0.236], [7.538, 9.922, 10.231], [8.884, 8.027, 8.184], [9.802, 0.995, 4.939], [4.774, 0.587, 9.871], [7.732, 7.735, 5.531], [4.159, 7.158, 8.807], [10.755, 1.73, 9.164], [0.618, 1.446, 1.225], [2.905, 5.761, 6.723], [6.353, 2.7, 6.612]]}}, "run_times": ["melt and quench on the learned potential PET-MAD-S 1.6 (with VASP's single points, to correct its pressure), 6 runs (101 atoms): 6,151 to 7,546 s each on 4 vCPUs (AMD EPYC).", "r²SCAN+rVV10 relaxation in VASP, 6 runs (101 atoms): 190 to 392 s each on 16 vCPUs (AMD EPYC, Intel Xeon).", "r²SCAN response to a field in VASP, 4 runs (101 atoms): 513 to 1,297 s each on 16 vCPUs (AMD EPYC, Intel Xeon).", "r²SCAN+rVV10 force constants in VASP, 4 runs (101 atoms): 355 to 658 s each on 16 vCPUs (AMD EPYC).", "r²SCAN+rVV10 elastic constants in VASP, 5 runs (101 atoms): 469 to 1,072 s each on 16 vCPUs (AMD EPYC, Intel Xeon).", "HSE06 levels in VASP, 4 runs (101 atoms): 97 to 176 s each on 16 vCPUs (AMD EPYC, Intel Xeon).", "r²SCAN optical spectrum in VASP, 4 runs (101 atoms): 340 to 566 s each on 16 vCPUs (AMD EPYC).", "r²SCAN+rVV10 elastic constants in VASP, with no result: 901 s on 16 vCPUs (AMD EPYC)."]}